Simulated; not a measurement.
{"title": "Diffusion of Mo through RhAl, by Al vacancies", "series": ["Guests in RhAl, on the Al site", "Mo in intermetallic compounds, on a host atom's site"], "method": "Plane-wave PAW DFT in our DFT code, in a neutral periodic cell of the ideal crystal, of fixed size, at 0 K, with no zero-point energy or spin–orbit coupling. The learned potential PET-OMat-S 1.0 proposed starting structures, and gives none of the values. r²SCAN relaxed them with quicker settings: a 2×2×2 k-mesh, a smearing of 0.2 eV, coarser grids, larger cores for a host's late metals, and plane waves that fade out around 390 eV. r²SCAN's energies are single points at those structures, on a 8×8×8 mesh (interpolated from a coarser one) with that cutoff at 450 eV and a search for lower electronic and magnetic states, and are extrapolated from a smearing of 0.1 eV to none. PBEsol, RPBE and optB86b-vdW gave single points on the coarse mesh, with spin only where r²SCAN has moments and with those structures stretched to each one's own lattice, and take r²SCAN's correction for the mesh.", "search": "The potential found 9 forms and tried 33 paths between them. r²SCAN then made 10 relaxations, screened the saddles that could matter by single points, and made 4 climbing-image elastic bands, from bent starts. No saddle's vibrations were calculated. The search allows one vacancy, within 5.4 Å of the guest, and at most one host atom on a wrong site, so it leaves out clusters of vacancies. This is diffusion through the perfect lattice, while in a real film grain boundaries are often much faster.", "definitions": "The migration barrier is the highest saddle of the lowest path found on which the guest can travel without end, over the defect's lowest form. The pair has to travel as a whole, so the vacancy must also get round the guest, or leave it and come back. A binding energy is positive where the two attract. The activation energies are the highest saddle over the lone guest on its site, with and without the cost of making the vacancy, and hold at low temperature while few guests are paired. But where a vacancy costs less than the binding energy, most guests on these sites are paired in equilibrium, so the one with equilibrium vacancies counts from the pair, and equals the migration barrier. Clusters aren't allowed for. A guest that prefers another sort of site has to pay that difference too. A removed host atom goes to a reservoir at either of two limits. Each is where the host meets that pure element (face-centred cubic Rh; face-centred cubic Al) or, if that comes first, where the other element's vacancies cost nothing. Each method has its own limits, which are named as in r²SCAN. These are outer bounds, which ignore antisites, the host's other compounds and any that the guest would form. A relaxation volume is by how much the defect would swell a free crystal, and directions are on the conventional cell's three axes.", "known_errors": "Against measurements, the main method's activation energies with equilibrium vacancies, taken at a pure element's chemical potential or midway between the two and not at these records' narrower limits, were 51% off on average (2.25 eV, and at worst 101% too high, for Mo in MoSi₂) for 10 cases in TiC, ZrC, NbC, NiAl, MoSi₂, TiSi₂, CoSi₂ and TiN, and 9 were too high. That misses our mark for the values. The other functionals erred alike. The cell's size and the search's limits explain a part. The rest, which wasn't tested, is probably that real samples are off stoichiometry, and diffuse by clusters of defects or along boundaries. So diffusion in a real film may be many decades faster. The barrier wasn't checked apart from the other terms. In tests, a final mesh 1.6 times as dense moved 9 barriers by 0.01 eV on average (0.4% of their size, and 0.03 eV at most), and 21 vacancies' formation energies by 0.03 eV on average (1.4% of their size, and 0.13 eV at most). Cells of twice the size moved 14 barriers by 0.09 eV on average (3.0% of their size, and 0.39 eV at most), and 12 vacancies' formation energies by 0.07 eV on average (2.3% of their size, and 0.29 eV at most). VASP in our DFT code's place moved 7 barriers by 0.01 eV on average (0.3% of their size, and 0.02 eV at most), and 4 vacancies' formation energies by 0.01 eV on average (0.3% of their size, and 0.02 eV at most). The search can miss a lower path or form. Of 53 routes that a test searched again, twice as hard and with other potentials, 4 ended with a saddle or a resting form over 0.1 eV lower, and 2 with one that much higher, by up to 23% of the barrier. Binding energies are less sure in proportion. The denser mesh moved 7 of them by 0.03 eV on average (9% of their size, and 0.06 eV at most), and the larger cells moved 10 by 0.04 eV (10%, and 0.14 eV at most).", "host": {"name": "RhAl", "structure": "CsCl type", "space_group": "Pm-3m (221)", "r²SCAN lattice constants, Å": [2.979, 2.979, 2.979], "r²SCAN bulk modulus, GPa": 213, "supercell": "108 sites, at least 12.64 Å from their images", "formation energy, eV per atom": {"r²SCAN": -1.16, "PBEsol": -1.09, "RPBE": -1.06, "optB86b-vdW": -1.07}, "r²SCAN mean Bader charges, e": {"Rh": -2.15, "Al": 2.15}, "r²SCAN chemical potentials, in eV from the pure elements'": {"Rh-rich (where Al vacancies cost nothing)": {"Rh": -0.2, "Al": -2.13}, "Al-rich (where Rh vacancies cost nothing)": {"Rh": -1.98, "Al": -0.34}}}, "values": {"migration barrier, eV": {"r²SCAN": 3.12, "PBEsol": 3.08, "RPBE": 2.79, "optB86b-vdW": 2.92}, "vacancy's formation energy, eV": {"against pure Al": {"r²SCAN": 2.13, "PBEsol": 2.22, "RPBE": 1.89, "optB86b-vdW": 2.02}, "Rh-rich (where Al vacancies cost nothing)": {"r²SCAN": 0.0, "PBEsol": 0.05, "RPBE": 0.0, "optB86b-vdW": 0.0}, "Al-rich (where Rh vacancies cost nothing)": {"r²SCAN": 1.78, "PBEsol": 1.98, "RPBE": 1.59, "optB86b-vdW": 1.73}}, "activation energy with equilibrium vacancies, eV": {"Rh-rich (where Al vacancies cost nothing)": {"r²SCAN": 3.12, "PBEsol": 3.08, "RPBE": 2.79, "optB86b-vdW": 2.92}, "Al-rich (where Rh vacancies cost nothing)": {"r²SCAN": 4.85, "PBEsol": 4.96, "RPBE": 4.33, "optB86b-vdW": 4.58}}, "binding energy of the lowest pair, eV": {"r²SCAN": 0.06, "PBEsol": 0.1, "RPBE": 0.04, "optB86b-vdW": 0.07}, "activation energy at a fixed concentration of vacancies, eV": {"r²SCAN": 3.07, "PBEsol": 2.98, "RPBE": 2.75, "optB86b-vdW": 2.85}, "r²SCAN binding energy of a pair 5.16 Å apart, eV": 0.06, "the path's highest hop that moves the guest": {"in which": "the guest moves 2.85 Å", "its top over the lowest pair, eV": {"r²SCAN": 3.12, "PBEsol": 3.08, "RPBE": 2.79, "optB86b-vdW": 2.92}}, "directions": "That barrier is for travel in all three dimensions.", "agreement": "r²SCAN, PBEsol, RPBE and optB86b-vdW put the migration barrier from 2.79 to 3.12 eV, a spread of 11% of r²SCAN's value."}, "rates": {"about": "Each is log₁₀ of a rate in s⁻¹, as ν exp(−E/kT) with that functional's energy. ν is 4.3 THz, the frequency in a sine-shaped well of the limiting hop's r²SCAN height, length and mass. That leaves out the entropy and the number of equivalent hops, which can add two or more decades, and an error of 0.1 eV is 0.75 decades at 400 °C.", "one pair's passages over the highest saddle": {"100 °C": {"r²SCAN": -29.5, "PBEsol": -29.0, "RPBE": -25.0, "optB86b-vdW": -26.8}, "400 °C": {"r²SCAN": -10.7, "PBEsol": -10.4, "RPBE": -8.2, "optB86b-vdW": -9.2}, "800 °C": {"r²SCAN": -2.0, "PBEsol": -1.8, "RPBE": -0.5, "optB86b-vdW": -1.1}}}, "the lowest form, in r²SCAN": {"form": "The guest is on a site of Al, 0.04 Å from its centre. Empty site: Al (5.1 Å from the guest).", "guest's nearest atoms' distances, Å": {"Rh": [2.6, 2.63, 2.63, 2.63, 2.64, 2.65, 2.65, 2.67], "Al": [2.95, 2.95, 2.95, 2.98, 2.99, 2.99]}, "guest's Bader charge, e": 0.74, "guest's Bader volume, Å³": 13.3, "guest's moment, μB": 1.44, "relaxation volume, Å³": -0.6, "atoms around the guest (x y z from it, Å)": "Rh 1.50 -1.51 1.50; Rh 1.50 1.55 1.50; Rh -1.55 -1.50 1.50; Rh 1.50 -1.50 -1.54; Rh -1.54 1.54 1.50; Rh -1.54 -1.50 -1.54; Rh 1.50 1.54 -1.54; Rh -1.54 1.54 -1.54; Al -0.01 0.01 2.95; Al 2.95 0.01 -0.01; Al -0.01 -2.95 -0.01; Al -0.02 0.02 -2.98; Al -0.02 2.99 -0.02; Al -2.99 0.02 -0.02"}, "the highest saddle, in r²SCAN": {"on a hop in which": "the guest moves 2.85 Å", "guest's nearest atoms' distances, Å": {"Rh": [2.34, 2.4, 2.42, 2.49]}, "guest's Bader charge, e": 0.92, "guest's Bader volume, Å³": 15.7, "guest's moment, μB": 1.39, "relaxation volume, Å³": 6.0, "atoms around the guest (x y z from it, Å)": "Rh 1.68 0.00 1.62; Rh -1.92 0.00 1.44; Rh 1.46 0.00 -1.93; Rh -1.74 0.00 -1.78; Al -0.14 -1.44 2.76; Al -0.14 1.44 2.76; Al 2.80 -1.45 -0.18; Al 2.80 1.45 -0.18; Al -3.13 -1.50 -0.19; Al -3.13 1.50 -0.19; Rh 1.35 -2.93 1.32; Rh 1.35 2.93 1.32; Al -0.15 -1.50 -3.16; Al -0.15 1.50 -3.16"}, "path": {"about": "Energies here are r²SCAN's with the quicker settings, over form A, which is the lowest with the final ones. These hops can be repeated without end, and each round advances the guest by 1.72 Å along [1 1 -1] on average.", "forms": {"A": {"energy, eV": 0.0, "form": "The guest is on a site of Al, 0.04 Å from its centre. Empty site: Al (5.1 Å from the guest)."}, "B": {"energy, eV": 0.03, "form": "The guest is on a site of Al, 0.03 Å from its centre. Empty site: Al (4.2 Å from the guest)."}, "C": {"energy, eV": 0.05, "form": "The guest is on a site of Al, 0.07 Å from its centre. Empty site: Al (2.9 Å from the guest)."}}, "hops": [{"from": "A", "to": "B", "in which": "an atom of Al moves 2.89 Å", "top, eV": 2.28}, {"from": "B", "to": "C", "in which": "an atom of Al moves 2.87 Å", "top, eV": 2.05}, {"from": "C", "to": "C", "in which": "the guest moves 2.85 Å", "top, eV": 3.1}, {"from": "C", "to": "B", "in which": "an atom of Al moves 2.87 Å", "top, eV": 2.05}, {"from": "B", "to": "A", "in which": "an atom of Al moves 2.89 Å", "top, eV": 2.28}]}, "run_times": ["r²SCAN relaxation of the perfect supercell, in our DFT code (108 atoms): 87 s on 16 vCPUs (AMD EPYC).", "r²SCAN single points at the full cutoff, on the fine mesh with a search for lower electronic states, and on the coarse mesh, in our DFT code, 7 runs (107 to 108 atoms): 31 to 45 s each on one H100.", "single points in PBEsol, RPBE, optB86b-vdW, in our DFT code, 4 runs (107 to 108 atoms): 9 to 87 s each on one H100.", "relaxations of a reference crystal or molecule in each functional, in our DFT code, 8 runs (1 to 2 atoms): 5 to 16 s each on 8 vCPUs (AMD EPYC).", "a search for forms and paths with the learned potential PET-OMat-S 1.0, which only proposes structures (107 atoms): 187 s on 8 vCPUs (Intel Xeon).", "a stretch of the search for the lowest path, which is many r²SCAN relaxations and elastic bands, in our DFT code (107 atoms): 161 s on one H100.", "a search for single sites' forms with the learned potential PET-OMat-S 1.0, which only proposes structures, 2 runs (107 to 108 atoms): 54 to 154 s each on 4 vCPUs (AMD EPYC, Intel Xeon).", "r²SCAN relaxations of one site, in our DFT code, 2 runs (107 to 108 atoms): 57 to 129 s each on 8 vCPUs (AMD EPYC)."]}